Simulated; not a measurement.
{"formula": "CoAsS", "space_group": "Pmn2_1", "property": "surface energy and work function", "of": {"face": "(0 1 0)", "termination": "S, with Co at 1.33 Å beneath it as cut"}, "method": {"name": "r²SCAN on a slab", "program": "dft", "known_error": "In our r²SCAN tests, work functions were 0.2 eV too low on average and up to 0.7 (37 faces of 16 crystals), and five elements' mean surface energies within 21% of measurement; compounds' are untested."}, "notes": ["The slab has no spin, so any moment that Co would take up at the face is left out.", "The surface stress is rough: in our test on one face of a metal, it went from 0.8 to 1.9 N/m with the mesh and the thickness.", "The cut isn't flat, but goes round some atoms.", "The cut breaks 10.4 As–S (2.33 Å) and 10.4 Co–S (2.25 Å) bonds per nm², for the two new faces together.", "The slab is bare and stoichiometric. A learned potential (PET-OMat) chose its cut and starting positions, from which r²SCAN relaxed it. A reconstruction may have been missed, and no other thickness was tried."], "caution": "The crystal's structure or ground state is in some doubt; see the notes after the results.", "structure": {"cell": {"a": 3.467, "b": 4.585, "c": 5.546}, "sites": [["Co", "2a", 0, 0.2388, 0], ["As", "2a", 0, 0.4585, 0.3758], ["S", "2a", 0, 0.0512, 0.6258]], "relaxed_in": "r²SCAN", "starting_structure": "a measured one from the Crystallography Open Database", "slab": {"atoms": 18, "thickness_A": 13.8, "surface_cell": {"a": 3.47, "b": 5.55, "gamma": 90.0}}}, "values": {"surface_energy_J_per_m2": 1.89, "work_function_eV": 5.64, "tensile_surface_stress_averaged_over_directions_N_per_m": -0.4, "outer_atoms_move_out_from_slab_middle_A": {"S": -0.14}}, "ground_state": {"method": "r²SCAN", "program": "dft", "energy_above_hull_meV_per_atom": 0, "magnetic_order": "none"}, "notes_on_the_results": {"notes": ["Another cut of this face gives 1.64 J/m².", "The remaining notes are on the crystal's structure and ground state.", "The crystal's relaxation began in space group P2_1 with 6 atoms in the primitive cell, and ended within 0.03 Å of the higher symmetry of space group Pmn2_1.", "In r²SCAN, a gap as narrow as this crystal's is often half the real one, or less."]}, "run_times": {"this_property": ["The learned potential PET-OMat, first guess at the structure, which DFT may not use (6 atoms): 10 s on 4 vCPUs (AMD EPYC).", "The learned potential PET-OMat, screening and relaxations of candidate slabs, 3 runs (at most 128 atoms): from 34 s (1 face) to 3.3 min (13 faces) on 16 vCPUs (AMD EPYC), summing to 4.5 min.", "r²SCAN relaxation in a fixed cell, 4 runs (cell with vacuum): from 29 s (18 atoms, 88 k-points, 5 steps) to 65 s (30 atoms, 49 k-points, 5 steps) on 16 vCPUs (AMD EPYC), summing to 2.8 min.", "r²SCAN single point, 7 runs: from 13 s (6 atoms, 2,400 k-points) to 62 s (30 atoms, 100 k-points, cell with vacuum) on 16 vCPUs (AMD EPYC), summing to 3.8 min.", "r²SCAN single point with band energies (30 atoms, 100 k-points, bands at 28 k-points, cell with vacuum): 93 s on 16 vCPUs (AMD EPYC).", "Together these used 3.4 vCPU-hours.", "These runs were for 4 cuts of its faces together."]}}